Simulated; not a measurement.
{"formula": "CsMn(HSO4)(SO4)·2H2O", "space_group": "P1", "property": "effective masses", "method": {"name": "r²SCAN+U without spin–orbit coupling or phonons, as the bare bands' conductivity masses, averaged over each edge's carriers at 300 K", "program": "The DFT code and BoltzTraP2 26.3.1"}, "notes": ["A carrier's mass is the harmonic mean over directions.", "The distance to the next band is the least at one k-point, among the states within 0.1 eV of the edge.", "A density-of-states mass is that of one band with both spins which would hold as many carriers.", "The moments are held in their order, which a real crystal may have lost at 300 K. Another order, even of nearly the same energy, can halve or double a heavy mass.", "Values are capped at 50 mₑ. A heavier mass is only rough, and the interpolation's noise can make it far too light.", "These masses can depend strongly on the U, and with the same U two codes differed by a quarter in one of our tests. Real carriers in such a crystal may hop as small polarons, which are left out.", "Coordinates of k are in the reciprocal axes of the conventional cell.", "The remaining notes are on the crystal's structure and ground state.", "In our tests on oxides of divalent Mn or Ni, the gap in r²SCAN with a U was mostly too narrow, by up to 1.8 eV.", "r²SCAN+U can choose the wrong magnetic order, or give one to a crystal that really has none."], "caution": "Some of these results are doubtful; see the notes after them.", "values": {"electron_mass_mₑ": 0.51, "electron_masses_by_direction_mₑ": {"at 16° from [1−10]": 0.5, "at 6° from [110]": 0.52, "at 15° from the normal to the ab plane": 0.53}, "electron_density_of_states_mass_mₑ": 0.32, "effective_density_of_conduction_states_at_300_K_per_cm3": 4.5e+18, "conduction_bottom_at": "Γ", "distance_to_the_next_conduction_band_of_its_spin_eV": 1.72, "distance_to_the_conduction_bottom_of_the_other_spin_eV": 0.2, "hole_mass_mₑ": 10, "hole_masses_by_direction_mₑ": {"at 16° from a": 4.2, "at 7° from [111]": 21, "at 17° from [01−1]": "over 50"}, "hole_density_of_states_mass_mₑ": 7.9, "effective_density_of_valence_states_at_300_K_per_cm3": 5.6e+20, "valence_top_at": "zone-boundary point k = (0.5, 0, 0)", "distance_to_the_next_valence_band_of_its_spin_eV": 0.15, "distance_to_the_valence_top_of_the_other_spin_eV": 1.24}, "structure": {"cell": {"a": 4.791, "b": 5.919, "c": 8.604, "alpha": 103.69, "beta": 96.12, "gamma": 93.82}, "sites": [["Cs", "1a", 0.0075, -0.0123, 0.0068], ["Mn", "1a", 0.0004, 0.9926, 0.4997], ["H", "1a", -0.0314, 0.3532, 0.3438], ["H", "1a", 0.3746, 0.7253, 0.6429], ["H", "1a", 0.5102, 0.4671, -0.0106], ["H", "1a", 0.6531, 0.2903, 0.3588], ["H", "1a", 1.0697, 0.6335, 0.6563], ["S", "1a", 0.4378, 0.6803, 0.2705], ["S", "1a", 0.5699, 0.3109, 0.7359], ["O", "1a", 0.1865, 0.7726, 0.653], ["O", "1a", 0.2712, 0.8815, 0.3208], ["O", "1a", 0.2803, 0.4558, 0.2635], ["O", "1a", 0.2972, 0.2863, 0.6353], ["O", "1a", 0.5131, 0.6851, 0.1068], ["O", "1a", 0.5104, 0.3025, 0.9093], ["O", "1a", 0.6974, 0.708, 0.3861], ["O", "1a", 0.7268, 0.5338, 0.7459], ["O", "1a", 0.7261, 0.1066, 0.6864], ["O", "1a", 0.8352, 0.2283, 0.3565]], "relaxed_in": "r²SCAN+U (U = 1.7 eV on Mn)", "starting_structure": "a calculated one from the Alexandria database"}, "ground_state": {"method": "r²SCAN+U", "program": "dft", "energy_above_hull_meV_per_atom": 5, "magnetic_order": "ferromagnetic", "kind_of_order_is_decided_in_this_method": false}, "notes_on_the_results": {"notes": ["Holes, whose edge lies at the zone-boundary point k = (0.5, 0, 0): 4.17 mₑ at 16° from a, 20.6 at 7° from [111] and 140 at 17° from [01−1], with a harmonic mean of 10.1. Their density-of-states mass, that of one band with both spins which would hold as many carriers as all their valleys do, is 7.95 mₑ. At the edge's own wavevector, the next band of its spin lies 0.32 eV lower. Among the states within 0.1 eV of the edge, that vertical distance falls to about 0.15 eV. The other spin's edge lies about 1.24 eV lower.", "The remaining notes are on the crystal's structure and ground state.", "The magnetic order is undecided, since the lowest states are too close to rank with confidence.", "The gap depends on the order: in r²SCAN+U and on the same k-points, another state, with opposed spins and no net moment, has a gap that is 0.15 eV wider."], "on_the_method": {"known_error": "We have no test on magnets or on bands as narrow as its holes', whose masses depend strongly on the functional and the U, and whose real carriers often hop as small polarons."}}, "run_times": {"this_property": ["r²SCAN+U single point with band energies, 5 runs (19 atoms, 192 k-points, spin-polarised): from 27 s (bands at 237 k-points) to 2.4 min (bands at 320 k-points) on 16 vCPUs, summing to 6.3 min.", "BoltzTraP2, band interpolation and Boltzmann transport (19 atoms, 4 bands, 620 irreducible k-points): 8 s on 4 vCPUs (AMD EPYC).", "Together these used 1.7 vCPU-hours."]}}